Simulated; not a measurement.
{"film": "amorphous In–Ga–Zn oxide (In:Ga:Zn = 1:1:2)", "defect": "an added water molecule", "method": "Plane-wave PAW DFT in our DFT code, at the one k-point (¼, ¼, ¼) and at the film's own fixed lattice. r²SCAN found the structures, with the middle of a smooth cutoff at 330 eV in the searches and then at 540 eV. HSE06, DD-PBE0 and HISS are single points at those structures, at 510 eV. DD-PBE0 has 1/ε∞ = 0.28 of exact exchange, by the film's calculated ε∞, and HISS is a double range-separated hybrid. An even number of electrons was relaxed without spin, and then tested for a lower magnetic state in r²SCAN, but not in the hybrids. \"HSE06, relaxed\" is no single point, but has each structure converged again in HSE06. At each charge DFT relaxed starting structures about the site. Where a first round of those gave a form of the wanted sort, with an even number of electrons, a learned potential proposed more. The lowest form of that sort was taken, which needn't be the lowest in the cell. Where hops were searched, it then settled, step by step, into any lower minimum that it reaches with its charge kept, either over less than 0.2 eV or, if that minimum is no hop away, by a way no higher than its lowest hop. The film wasn't annealed about it. Only the neutral molecule was searched, whole or split into two hydroxyls. For those, each H in turn was also tried on every O within 6 Å of the chosen one, so they needn't be neighbours. The first starts lay within about 3.5 Å of the chosen O, and were followed wherever they relaxed to. No dispersion correction was added, which would lower a molecule's energy in the film. Its turning and rattling are treated as harmonic vibrations, which is crude in a wide void. A formation energy counts from the free molecule at rest. A site that has no such form, as one that traps nothing, has no value. Two sites that lead to one form count once. Each quantity is over the sites that have it in all the methods shown, if there are at least four, and a method that lacks over a fifth of its sites isn't shown. Any groups are by the metals about the defect's anion, or for a level or a filling about the O that was taken out.", "film's_making": "The film is modelled by 8 cubic, periodic and stoichiometric cells of 162 atoms, with no surface and no hydrogen of their own. A learned potential cooled each from a melt, at 30 K/ps from 1,900 to 700 K, at no pressure. Most compositions were cooled more slowly, but those like this one then tend to crystallise. r²SCAN relaxed the cells to zero pressure, though a cube keeps a shear stress of about 1 GPa, and aged them: it put a vacancy (neutral, and +2) or a proton at each O, or a hydride beside each metal atom, relaxed, undid that and relaxed again, and kept any form that was over 0.04 eV lower with no O–O or metal–metal bond. A wider search can still find lower ones. A sputtered or ALD film isn't made so, and its structure may differ.", "known_errors": {"levels": "At 30 sites of ten such defects in three compositions, r²SCAN's search was repeated with up to twice the starts and other random shakes. Of their 55 forms, 51 kept their energy within 0.05 eV. The other four differed by 0.3 to 0.5 eV (20 to 35% of r²SCAN's mean gap), two each way, so a search can miss a lower form. In cells four times as large, relaxed again in r²SCAN at the lower cutoff and with no new search, 55 formation energies moved by 0.13 eV, and 39 levels by 0.12 (root mean squares; both about 9% of that gap). Those of charged added O, of two holes and of two trapped electrons moved by up to 0.5. At the same structures, 16 r²SCAN levels differed in VASP by 0.04 eV, and 47 formation energies by 0.08 (root mean squares; 3 and 6% of that gap)."}, "lab_check": {"levels": "No energy or level of this defect in an amorphous film was compared with a measurement, so those and their trends with composition are unchecked. In crystals, the enthalpies of making Zn(OH)₂, GaOOH and In(OH)₃ from their metals' oxides and water vapour were compared with measured ones, at 298 K and with r²SCAN's harmonic modes. HSE06's were 20% off (0.14 eV for each H₂O; a root mean square), within our bar of 0.2 eV, DD-PBE0's 19%, HISS's 18% and r²SCAN's 6%. HSE06's changes between metals were off by 97% of the measured changes (0.2 eV), which misses our bar of 50%, mostly as it binds GaOOH's water too weakly. The other hybrids' were about as far off, and r²SCAN's by 25%."}, "density_g/cm³": 5.67, "sites": "8 in 8 cells, each an O that was chosen beside its cell's widest void", "of_which_are_in_a_lower_form_of_their_cell,_to_which_the_defect_led,_and_needn't_be_typical": 1, "mean_gap_eV": {"r²SCAN": 1.34, "HSE06": 2.47, "DD-PBE0": 3.46, "HISS": 3.39, "HSE06, relaxed": 2.52}, "the formation energy at charge 0, as two hydroxyls, in eV": {"sites": 8, "mean": {"r²SCAN": -1.36, "HSE06": -1.07, "DD-PBE0": -1.11, "HISS": -1.22, "HSE06, relaxed": -1.07}, "standard_deviation": {"r²SCAN": 0.35, "HSE06": 0.36, "DD-PBE0": 0.36, "HISS": 0.36, "HSE06, relaxed": 0.37}, "least": {"r²SCAN": -1.75, "HSE06": -1.47, "DD-PBE0": -1.52, "HISS": -1.62, "HSE06, relaxed": -1.47}, "most": {"r²SCAN": -0.79, "HSE06": -0.47, "DD-PBE0": -0.52, "HISS": -0.61, "HSE06, relaxed": -0.44}}, "the formation energy at charge 0, as a whole molecule, in eV": {"sites": 8, "mean": {"r²SCAN": -0.75, "HSE06": -0.45, "DD-PBE0": -0.48, "HISS": -0.57, "HSE06, relaxed": -0.45}, "standard_deviation": {"r²SCAN": 0.31, "HSE06": 0.31, "DD-PBE0": 0.3, "HISS": 0.3, "HSE06, relaxed": 0.31}, "least": {"r²SCAN": -1.12, "HSE06": -0.85, "DD-PBE0": -0.9, "HISS": -1.05, "HSE06, relaxed": -0.85}, "most": {"r²SCAN": -0.3, "HSE06": 0.03, "DD-PBE0": -0.02, "HISS": -0.13, "HSE06, relaxed": 0.03}}, "the energy of the lowest two hydroxyls over the lowest whole molecule's, in eV": {"sites": 8, "mean": {"r²SCAN": -0.61, "HSE06": -0.62, "DD-PBE0": -0.63, "HISS": -0.65, "HSE06, relaxed": -0.62}, "standard_deviation": {"r²SCAN": 0.27, "HSE06": 0.29, "DD-PBE0": 0.3, "HISS": 0.34, "HSE06, relaxed": 0.3}, "least": {"r²SCAN": -0.91, "HSE06": -0.97, "DD-PBE0": -0.99, "HISS": -1.09, "HSE06, relaxed": -0.97}, "most": {"r²SCAN": -0.24, "HSE06": -0.27, "DD-PBE0": -0.27, "HISS": -0.3, "HSE06, relaxed": -0.27}}}